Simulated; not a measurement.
{"formula": "CdO", "space_group": "P6_3mc", "property": "spin–orbit splittings at the band edges", "method": {"name": "r²SCAN with spin–orbit coupling", "program": "dft", "known_error": "In our tests on 11 semiconductors with no atom heavier than tellurium, r²SCAN's split-off energies were typically 5% under the measured ones (in Carrier and Wei, arXiv:cond-mat/0403409), while its gaps are usually too narrow, and its spin splittings have had only one test against measurement (Sakano et al., arXiv:1205.3005)."}, "notes": ["The bands, and so the gap, were made self-consistent with spin–orbit coupling, with no atom moved.", "The remaining notes are on the crystal's structure and ground state.", "The gap of an oxide of Zn, Cd, In or tetravalent Sn in r²SCAN is often half the real one."], "caution": "Some of these results are doubtful; see the notes after them.", "values": {"r²SCAN_gap_without_the_coupling_eV": 0.18, "r²SCAN_gap_with_the_coupling_eV": 0.15, "valence_top_at": "Γ", "conduction_bottom_at": "Γ", "valence_spin_splitting_meV": 0, "valence_spin_splitting_coefficient_α_eV_Å": 0.23, "conduction_spin_splitting_meV": 0, "conduction_spin_splitting_coefficient_α_eV_Å": 0.18}, "measured": ["Measured on CdO (rock-salt, Fm-3m): band gap 0.8 eV (298 K, indirect).", "Measured on CdO (Fm-3m): optical gap 2.3 eV (undoped).", "Measured on CdO (Fm-3m): optical gap 2.29 eV (polycrystal, direct, Burstein-shifted, electron concentration 0.9 to 1.6e20 cm-3, photocurrent quantum yield spectra)."], "structure": {"cell": {"a": 3.652, "c": 5.626}, "sites": [["Cd", "2b", "1/3", "2/3", 0], ["O", "2b", "1/3", "2/3", 0.3947]], "relaxed_in": "r²SCAN", "starting_structure": "a calculated one from the Open Quantum Materials Database"}, "ground_state": {"method": "r²SCAN", "program": "dft", "energy_above_hull_meV_per_atom": 78, "magnetic_order": "none"}, "notes_on_the_results": {"notes": ["r²SCAN's gap with the coupling, 0.15 eV, is well under HSE06's with spin–orbit coupling, 1.09, which can make the spin splittings many times too large.", "Without the coupling, the valence edge at Γ has three levels within 181 meV. With it, the second pair of levels there lies 50 meV lower than the first, and the third 208 meV lower. The closest fit to one threefold level has a split-off energy of 66 meV, with the reverse of the coupling's sign in p orbitals. That doesn't count as a value, since unrelated levels can fit an energy so far under their spread by chance.", "Without the coupling, the conduction edge isn't a threefold level that lies clear of the other bands, so it gets no split-off energy.", "Spins at the valence edge: the band's two branches lie within 1 meV of each other. Near Γ they part by 2αk, with a linear coefficient α of 0.23 eV Å across [0 0 1] and next to nothing along it. The two branches carry next to no spin. What they have is about 2% of a full spin, and its share on one axis, 50%, doesn't count.", "Spins at the conduction edge: the band's two branches lie within 1 meV of each other. Near Γ they part by 2αk, with a linear coefficient α of 0.18 eV Å across [0 0 1] and next to nothing along it. The spins circle round the point at right angles to k, in Rashba's pattern. Their component along any one axis makes up at most 50% of their squared length, with each direction of k weighted by its splitting squared. Rashba's pattern makes up 100% of the spins' squared length, with the same weights.", "The remaining notes are on the crystal's structure and ground state.", "The crystal's relaxation began in space group Cmc2_1 with 4 atoms in the primitive cell, and ended within 0.03 Å of the higher symmetry of space group P6_3mc.", "Started from a learned potential's guess instead, DFT relaxes the crystal into another form, with space group P6_3/mmc and 15.32 Å³ per atom, which is 30 meV per atom lower.", "The crystal lies 78 meV per atom above another structure of this formula, a measured one (COD 9006671) in space group Fm-3m."]}, "run_times": {"this_property": ["r²SCAN+SOC single point with band energies (4 atoms, 256 k-points, with a search for the band edges over many further k-points): 10 s on 16 vCPUs (AMD EPYC)."]}}